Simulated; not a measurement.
{"material": "amorphous SiO₂/largely crystalline HfO₂ with an oxide layer of 50% Sr and 50% Ti", "family": "dipole layers between amorphous silica and largely crystalline hafnia", "design": {"dopant": "Sr", "codopant": "Ti", "share": 50}, "added_cations_1e14_per_cm2": {"Sr": 3.63, "Ti": 3.63}, "method": "Learned potentials made this structure. NEP89 quenched the two films, and PET-MAD relaxed them, and then, with every mass set to 25 u, melted the middle of the stack at 5000 K, held it at 3200 K for 4.5 ps, cooled it to 1400 K in 9 ps and then to 100 K, and relaxed it. r²SCAN at 500 eV (PAW, Γ point, dipole correction) then relaxed it for up to 12 steps, towards 0.12 eV/Å. Atoms tagged 0 stayed where the potentials put them, and those tagged 2 moved as one body. The undoped stacks' and crystalline oxides' values were calculated beforehand in the DFT code, with the same PAW files. A threshold shift is the vacuum step of a blank, which is the same stack with a layer of HfO₂, less this stack's.", "check_against_measurements": "This method missed its check: for six elements, differences between mean shifts were 0.32 V off, where 0.25 was allowed and predicting no change gives 0.44. That supports a large change's direction, and not its size. The other quantities are unchecked. Measured with Sr alone, in other stacks: the most negative of five caps of unknown dose (Kirsch et al., Applied Physics Letters, 2008), whose shifts were 0.25 to 0.6 V in size (Sivasubramani et al., VLSI Symposium 2007). Measured with Ti alone, in other stacks: about +0.25 V for 1 nm of its oxide (Maeng et al., Applied Physics Letters 96, 082905, 2010).", "limits": "There is no silicon channel, gate metal or fixed charge, and the layer was put at the interface by hand. The potentials have no explicit long-range electrostatics. PET-MAD's energies favour large dipoles more than r²SCAN's do, so it probably exaggerates differences between layers. The slab's free faces can set its gap. The melt's height is fixed by an assumed volume for each oxide, which the added thickness mostly repeats.", "note": "This is one small glass. Its step scatters from glass to glass by 0.6 to 1.2 V, depending on the layer, so only the mean of many is a prediction. A state's shares are as the DFT code divides it among the atoms, and another division would give other shares.", "zero_of_the_shifts": "The blank only adds HfO₂ to HfO₂, which should shift nothing, yet its vacuum step lies 0.26 ± 0.05 V from that of the stack with no layer, for an unknown cause. So the zero of these shifts is unsure by about that much, and those from the blank were mostly more negative than the measured ones.", "threshold_shift_of_all_cells_V": {"mean": -0.597, "standard_error": 0.075, "cells": 128, "mean_from_the_stack_with_no_layer": -0.332}, "r2SCAN": {"vacuum_step_hafnia_less_silica_eV": -1.236, "slab_gap_eV": 2.881, "highest_filled_state_shares": {"O": 0.95, "Si": 0.03, "Hf": 0.01, "Sr": 0.01, "Ti": 0.0}, "lowest_empty_state_shares": {"O": 0.21, "Si": 0.0, "Hf": 0.03, "Sr": 0.0, "Ti": 0.75}, "threshold_shift_V": 0.502, "largest_force_left_eV_per_angstrom": 0.073, "dopants": {"Sr": {"effective_coordination_number": 5.51, "oxygen_bond_angstrom": 2.527, "share_of_its_oxygens_on_Si": 0.48, "share_of_its_oxygens_on_Hf": 0.48}, "Ti": {"effective_coordination_number": 4.73, "oxygen_bond_angstrom": 1.886, "share_of_its_oxygens_on_Si": 0.33, "share_of_its_oxygens_on_Hf": 0.56}}, "Si_O_Si_bridges": 43, "oxygens_on_one_Si": 10, "O_O_bonds": 0}, "structure_from_the_learned_potentials": {"cell_angstrom": [10.5, 10.5, 29.0], "elements": "O O Si O O O O O O O Si O O O Si Si O O Si Si O O Si Si O O Si O Si Si O Si Si Si Si Si O Si Si O Si O Si O O O O O Si O O O O O O Si O O O O O O O Si O O Si O O O O O O Hf Hf Hf O O O Hf O O O O O Hf O O O Hf Hf Hf O O O Hf O O O O O Hf O O O O O O O Hf O O O O Hf O Hf O O Hf Hf O O O Hf O O O O O Hf O Hf Hf Hf Hf O Hf O O O Hf O Hf Sr O O Ti O Ti Ti Ti Sr O O O Sr O O O O Sr O O", "tags": "10100010110100101111011010000011100011111111101011110000100000100001011122112221211122111112122221211212212122121111121221112222222111121112222111111111111111111111", "positions_angstrom": [[8.425, 8.924, 10.033], [10.096, 2.97, 6.114], [1.647, 9.904, 11.323], [10.276, 7.886, 8.237], [8.275, 9.634, 7.593], [0.673, 5.413, 7.355], [8.182, 4.371, 10.479], [6.567, 9.819, 5.449], [1.124, 6.421, 9.806], [1.257, 0.48, 12.571], [7.968, 6.648, 6.463], [9.316, 0.793, 13.268], [10.433, 0.871, 7.658], [6.603, 4.826, 8.455], [7.408, 6.832, 12.248], [10.237, 1.318, 6.104], [3.818, 6.385, 14.172], [8.927, 6.51, 12.422], [7.294, 9.535, 11.025], [1.639, 5.136, 10.586], [8.426, 7.992, 5.607], [3.521, 2.47, 11.173], [4.767, 3.166, 11.963], [3.906, 7.888, 8.013], [4.473, 8.528, 12.275], [9.047, 0.356, 5.479], [1.273, 0.52, 8.489], [5.052, 3.951, 6.633], [8.095, 9.594, 5.981], [8.754, 8.41, 8.545], [5.609, 4.045, 10.907], [4.372, 9.194, 10.801], [3.088, 2.767, 9.637], [2.573, 0.771, 5.949], [4.541, 2.48, 7.084], [5.128, 10.182, 6.114], [3.227, 10.325, 11.022], [8.522, 1.691, 12.145], [0.268, 0.532, 13.912], [6.502, 6.246, 13.458], [6.737, 4.943, 10.104], [7.26, 8.525, 12.311], [2.919, 5.22, 13.427], [2.702, 4.346, 9.651], [2.293, 5.646, 11.983], [2.347, 10.496, 7.385], [5.439, 2.027, 12.862], [4.578, 6.407, 7.864], [9.537, 3.598, 10.146], [0.356, 4.203, 10.871], [6.695, 6.414, 10.799], [9.397, 2.138, 10.852], [7.896, 7.128, 8.032], [5.435, 1.147, 6.796], [3.135, 2.264, 6.288], [9.962, 4.317, 7.076], [7.553, 0.513, 11.593], [4.354, 2.448, 8.69], [2.32, 7.533, 7.774], [6.473, 6.124, 6.106], [8.878, 5.3, 6.353], [1.109, 0.936, 5.268], [3.936, 8.265, 9.57], [0.96, 6.769, 8.249], [9.624, 3.639, 8.523], [4.681, 8.892, 6.999], [5.628, 5.337, 7.256], [1.822, 1.93, 9.124], [3.78, 10.468, 5.19], [1.441, 8.484, 11.938], [1.665, 5.07, 14.395], [0.966, 10.135, 9.821], [5.784, 5.656, 21.8], [7.039, 2.154, 23.381], [5.93, 6.318, 15.33], [5.635, 2.325, 19.627], [8.507, 5.658, 21.986], [5.785, 2.154, 21.799], [5.747, 0.405, 23.756], [0.174, 5.633, 19.488], [5.745, 7.41, 23.755], [1.854, 0.417, 19.885], [10.187, 7.479, 20.153], [6.313, 4.25, 15.481], [0.492, 3.906, 23.747], [9.623, 7.406, 22.274], [0.865, 1.719, 14.834], [9.78, 0.306, 20.044], [5.427, 8.343, 14.985], [3.327, 0.224, 18.441], [8.535, 0.234, 18.206], [7.041, 9.152, 23.381], [7.669, 9.223, 19.304], [3.259, 2.157, 21.995], [5.787, 9.151, 21.798], [9.622, 3.906, 22.273], [0.493, 0.405, 23.748], [4.425, 7.359, 20.134], [8.509, 9.155, 21.987], [4.522, 4.006, 20.182], [2.124, 8.9, 18.29], [4.371, 7.409, 22.285], [10.101, 9.098, 17.885], [8.188, 7.404, 23.804], [2.934, 3.906, 23.808], [9.238, 5.944, 18.195], [5.746, 3.908, 23.756], [6.106, 3.954, 18.301], [8.186, 3.906, 23.8], [1.784, 9.155, 23.381], [9.989, 3.803, 20.059], [0.492, 7.406, 23.748], [6.576, 7.011, 18.814], [2.699, 3.624, 16.285], [5.081, 5.691, 19.068], [4.402, 1.96, 18.074], [0.47, 2.009, 19.68], [0.535, 5.65, 21.791], [4.765, 9.441, 18.038], [1.785, 5.654, 23.38], [7.04, 5.656, 23.381], [0.188, 4.042, 16.513], [4.739, 0.406, 20.146], [7.348, 1.667, 18.864], [9.622, 0.407, 22.275], [3.257, 9.158, 21.995], [2.933, 0.407, 23.81], [3.257, 5.658, 21.994], [0.532, 2.154, 21.793], [8.188, 0.405, 23.803], [4.373, 0.407, 22.286], [10.048, 1.682, 17.761], [1.3, 9.027, 16.372], [0.664, 9.218, 19.651], [5.713, 8.89, 19.634], [4.373, 3.908, 22.284], [1.81, 2.664, 18.456], [4.686, 3.479, 16.732], [2.749, 9.227, 14.85], [0.534, 9.151, 21.793], [8.505, 2.155, 21.987], [1.786, 2.156, 23.38], [2.931, 7.406, 23.808], [8.241, 7.69, 17.837], [7.532, 9.81, 14.578], [1.054, 7.092, 16.025], [7.876, 9.519, 16.812], [6.583, 2.665, 14.438], [2.098, 0.578, 16.804], [3.976, 8.228, 13.985], [1.5, 5.237, 16.406], [1.201, 2.324, 16.74], [0.335, 7.101, 13.44], [7.83, 2.867, 12.972], [5.838, 9.696, 10.346], [1.693, 5.591, 18.263], [3.241, 1.336, 13.974], [7.616, 1.732, 15.469], [4.606, 5.662, 17.074], [7.587, 6.877, 16.151], [4.975, 2.086, 15.381], [8.335, 3.702, 17.213], [0.042, 9.674, 14.81], [3.958, 4.009, 13.16]]}, "structure_after_r2SCAN": {"cell_angstrom": [10.5, 10.5, 29.0], "elements": "O O Si O O O O O O O Si O O O Si Si O O Si Si O O Si Si O O Si O Si Si O Si Si Si Si Si O Si Si O Si O Si O O O O O Si O O O O O O Si O O O O O O O Si O O Si O O O O O O Hf Hf Hf O O O Hf O O O O O Hf O O O Hf Hf Hf O O O Hf O O O O O Hf O O O O O O O Hf O O O O Hf O Hf O O Hf Hf O O O Hf O O O O O Hf O Hf Hf Hf Hf O Hf O O O Hf O Hf Sr O O Ti O Ti Ti Ti Sr O O O Sr O O O O Sr O O", "tags": "10100010110100101111011010000011100011111111101011110000100000100001011122112221211122111112122221211212212122121111121221112222222111121112222111111111111111111111", "positions_angstrom": [[8.506, 8.916, 10.037], [10.096, 2.97, 6.114], [1.764, 9.835, 11.231], [10.276, 7.886, 8.237], [8.275, 9.634, 7.593], [0.673, 5.413, 7.355], [8.214, 4.336, 10.484], [6.567, 9.819, 5.449], [1.125, 6.408, 9.801], [1.356, 0.414, 12.436], [7.968, 6.648, 6.463], [9.447, 0.748, 13.174], [10.433, 0.871, 7.658], [6.603, 4.826, 8.455], [7.495, 6.802, 12.161], [10.237, 1.318, 6.104], [3.92, 6.29, 14.103], [9.024, 6.514, 12.286], [7.35, 9.511, 10.989], [1.684, 5.113, 10.528], [8.426, 7.992, 5.607], [3.52, 2.488, 11.153], [4.845, 3.116, 11.879], [3.906, 7.888, 8.013], [4.623, 8.548, 12.208], [9.047, 0.356, 5.479], [1.273, 0.52, 8.489], [5.052, 3.951, 6.633], [8.095, 9.594, 5.981], [8.754, 8.41, 8.545], [5.641, 4.041, 10.844], [4.466, 9.196, 10.74], [3.082, 2.758, 9.617], [2.573, 0.771, 5.949], [4.541, 2.48, 7.084], [5.128, 10.182, 6.114], [3.33, 10.334, 10.941], [8.641, 1.635, 12.06], [0.404, 0.454, 13.781], [6.609, 6.148, 13.344], [6.783, 4.929, 10.077], [7.307, 8.486, 12.256], [3.049, 5.136, 13.322], [2.692, 4.329, 9.541], [2.464, 5.584, 11.87], [2.347, 10.496, 7.385], [5.558, 1.94, 12.684], [4.578, 6.407, 7.864], [9.58, 3.588, 10.137], [0.4, 4.193, 10.871], [6.757, 6.416, 10.724], [9.489, 2.089, 10.76], [7.896, 7.128, 8.032], [5.435, 1.147, 6.796], [3.135, 2.264, 6.288], [9.962, 4.317, 7.076], [7.633, 0.47, 11.568], [4.354, 2.448, 8.69], [2.32, 7.533, 7.774], [6.473, 6.124, 6.106], [8.878, 5.3, 6.353], [1.109, 0.936, 5.268], [3.975, 8.236, 9.568], [0.96, 6.769, 8.249], [9.624, 3.639, 8.523], [4.681, 8.892, 6.999], [5.628, 5.337, 7.256], [1.81, 1.915, 9.14], [3.78, 10.468, 5.19], [1.642, 8.408, 11.85], [1.751, 4.944, 14.215], [1.02, 10.069, 9.775], [6.078, 5.468, 21.548], [7.333, 1.966, 23.129], [6.132, 6.207, 15.245], [5.924, 2.14, 19.387], [8.801, 5.47, 21.734], [6.079, 1.966, 21.547], [6.041, 0.217, 23.504], [0.447, 5.456, 19.267], [6.039, 7.222, 23.503], [2.142, 0.248, 19.637], [10.444, 7.31, 19.898], [6.486, 4.126, 15.321], [0.786, 3.718, 23.495], [9.917, 7.218, 22.022], [1.052, 1.628, 14.679], [10.071, 0.122, 19.801], [5.621, 8.21, 14.918], [3.616, 0.05, 18.195], [8.826, 0.073, 17.969], [7.335, 8.964, 23.129], [7.952, 9.076, 19.067], [3.553, 1.969, 21.743], [6.082, 8.963, 21.545], [9.916, 3.718, 22.021], [0.787, 0.217, 23.496], [4.698, 7.2, 19.896], [8.803, 8.967, 21.735], [4.783, 3.806, 19.951], [2.419, 8.742, 18.042], [4.665, 7.221, 22.033], [10.394, 8.963, 17.672], [8.483, 7.216, 23.552], [3.228, 3.718, 23.555], [9.523, 5.763, 17.968], [6.04, 3.72, 23.504], [6.381, 3.786, 18.101], [8.48, 3.718, 23.547], [2.078, 8.967, 23.129], [10.262, 3.622, 19.823], [0.786, 7.218, 23.496], [6.892, 6.836, 18.65], [2.928, 3.542, 16.073], [5.389, 5.52, 18.916], [4.672, 1.794, 17.856], [0.755, 1.838, 19.439], [0.829, 5.462, 21.539], [5.072, 9.277, 17.784], [2.079, 5.466, 23.128], [7.335, 5.468, 23.128], [0.423, 3.903, 16.351], [5.027, 0.215, 19.898], [7.639, 1.508, 18.623], [9.916, 0.219, 22.023], [3.551, 8.97, 21.743], [3.227, 0.219, 23.558], [3.552, 5.47, 21.742], [0.826, 1.966, 21.541], [8.482, 0.217, 23.55], [4.667, 0.219, 22.034], [10.332, 1.532, 17.536], [1.511, 8.913, 16.18], [0.966, 9.046, 19.421], [6.001, 8.727, 19.389], [4.668, 3.72, 22.032], [2.094, 2.54, 18.256], [4.89, 3.349, 16.562], [2.962, 9.161, 14.691], [0.828, 8.963, 21.541], [8.799, 1.967, 21.735], [2.08, 1.968, 23.127], [3.225, 7.218, 23.556], [8.536, 7.521, 17.652], [7.653, 9.749, 14.439], [1.264, 6.99, 15.821], [8.19, 9.331, 16.588], [6.723, 2.56, 14.288], [2.363, 0.464, 16.59], [4.173, 8.116, 13.898], [1.701, 5.13, 16.212], [1.459, 2.216, 16.538], [0.457, 7.031, 13.301], [7.956, 2.83, 12.855], [5.926, 9.687, 10.255], [1.959, 5.482, 18.054], [3.414, 1.16, 13.774], [7.774, 1.629, 15.319], [4.859, 5.533, 16.944], [7.834, 6.678, 15.996], [5.132, 1.952, 15.205], [8.58, 3.562, 17.013], [0.221, 9.582, 14.648], [4.118, 3.942, 13.123]]}, "run_times": ["melt and quench of 2 cells with the learned potential PET-MAD, 64 runs (164 atoms): 2,207 to 5,026 s each on 4 vCPUs (AMD EPYC, Intel Xeon).", "r²SCAN relaxation, 128 runs (164 atoms): 118 to 1,129 s each on 16 vCPUs (AMD EPYC, Intel Xeon).", "HSE06 single point, 4 runs (164 atoms): 443 to 894 s each on 16 vCPUs (AMD EPYC, Intel Xeon)."]}